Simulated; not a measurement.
{"formula": "K3InV2O8", "space_group": "P-3m1", "property": "effective masses", "method": {"name": "r²SCAN without spin–orbit coupling or phonons, as the bare bands' conductivity masses, averaged over each edge's carriers at 300 K", "program": "The DFT code and BoltzTraP2 26.3.1"}, "notes": ["A carrier's mass is the harmonic mean over directions.", "The distance to the next band is the least at one k-point, among the states within 0.1 eV of the edge.", "Values are capped at 50 mₑ. A heavier mass is only rough, and the interpolation's noise can make it far too light.", "The remaining notes are on the crystal's structure and ground state.", "In a chromate or an alkali metal's vanadate, the gap in r²SCAN can be too wide, as four were by 15 to 23% in our tests."], "caution": "Some of these results are doubtful; see the notes after them.", "values": {"electron_mass_mₑ": 5.8, "electron_masses_by_direction_mₑ": {"in the ab plane": 4.0, "along c": "over 50"}, "electron_density_of_states_mass_mₑ": 12, "effective_density_of_conduction_states_at_300_K_per_cm3": 1.1e+21, "conduction_bottom_at": "M", "distance_to_the_next_conduction_band_eV": 0.12, "hole_mass_mₑ": 3.2, "hole_masses_by_direction_mₑ": {"in the ab plane": 3.0, "along c": 3.6}, "hole_density_of_states_mass_mₑ": 11, "effective_density_of_valence_states_at_300_K_per_cm3": 8.6e+20, "valence_top_at": "M", "distance_to_the_next_valence_band_eV": 0.0}, "structure": {"cell": {"a": 5.795, "c": 7.442}, "sites": [["K", "1a", 0, 0, 0], ["K", "2d", "1/3", "2/3", 0.3191], ["In", "1b", 0, 0, 0.5], ["V", "2d", "1/3", "2/3", 0.7545], ["O", "2d", "1/3", "2/3", 0.9753], ["O", "6i", 0.1715, 0.8285, 0.6733]], "relaxed_in": "r²SCAN", "starting_structure": "a calculated one, made by putting other elements into a structure from the Materials Project or the Crystallography Open Database and relaxing it with the learned potential PET-OMat"}, "ground_state": {"method": "r²SCAN", "program": "dft", "energy_above_hull_meV_per_atom": 0, "magnetic_order": "none"}, "notes_on_the_results": {"notes": ["Electrons, whose edge lies at M: 3.97 mₑ in the ab plane and 59 along c, with a harmonic mean of 5.76. Their density-of-states mass, with all bands and valleys, is 12.4 mₑ. At the edge's own wavevector, the next band lies 0.28 eV higher. Among the states within 0.1 eV of the edge, that vertical distance falls to about 0.12 eV."], "on_the_method": {"known_error": "We have no test on bands as narrow as its electrons' and holes', whose masses depend strongly on the functional, and whose real carriers often hop as small polarons."}}, "run_times": {"this_property": ["r²SCAN single point with band energies, 3 runs (14 atoms, 48 k-points): from 6 s (bands at 1 k-point) to 8 s (bands at 38 k-points) on 4 vCPUs (AMD EPYC), summing to 21 s.", "r²SCAN single point with band energies, 4 runs (14 atoms, 48 k-points): from 9 s (bands at 229 k-points) to 13 s (bands at 320 k-points) on 16 vCPUs (AMD EPYC), summing to 44 s.", "BoltzTraP2, band interpolation and Boltzmann transport (14 atoms, 10 bands, 493 irreducible k-points): 19 s on 4 vCPUs (AMD EPYC).", "Together these used 14 vCPU-minutes."]}}